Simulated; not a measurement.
{"formula": "LaRuPN", "space_group": "P4/nmm", "property": "plasma frequency and Fermi velocity", "method": {"name": "r²SCAN", "program": "The DFT code and BoltzTraP2 26.3.1", "known_error": "In our tests on 28 metals, its plasma frequencies missed the measured ones by 13% in the median and were mostly too high, most of all in the magnets Fe and FeSn, at 1.7 and 2.6 times the measured."}, "notes": ["BoltzTraP2 interpolated the bands from 164 irreducible k-points. The sums over the Fermi surface are at 300 K, without spin–orbit coupling. The plasma frequency is Drude's, unscreened. All electrons are taken to have one mean free path λ, which isn't calculated. Correlations that make electrons heavier are left out."], "structure": {"origin_choice": 2, "cell": {"a": 3.987, "c": 8.011}, "sites": [["La", "2c", 0.25, 0.25, 0.3332], ["Ru", "2a", 0.75, 0.25, 0], ["P", "2c", 0.25, 0.25, 0.8528], ["N", "2c", 0.25, 0.25, 0.6406]], "relaxed_in": "r²SCAN", "starting_structure": "a calculated one from the Alexandria database"}, "values": {"plasma_frequency_eV": 3.78, "rms_fermi_velocity_1e5_m_per_s": 5.42, "resistivity_times_mean_free_path_1e-16_ohm_m2": 19.1, "lowest_plasma_frequency_eV": 3.7, "highest_plasma_frequency_eV": 3.81, "resistivity_times_mean_free_path_along_best_axis_1e-16_ohm_m2": 18.2, "resistivity_times_mean_free_path_along_worst_axis_1e-16_ohm_m2": 21.2}, "ground_state": {"method": "r²SCAN", "program": "dft", "energy_above_hull_meV_per_atom": 0, "magnetic_order": "none"}, "notes_on_the_results": {"notes": ["The plasma frequency is 3.81 eV in the ab plane and 3.70 along c, with a root mean square of 3.78. On their own k-mesh, these sums have 0.30 states per eV and atom at the Fermi level.", "The resistivity times λ is 18.2 × 10⁻¹⁶ Ω m² in the ab plane and 21.2 along c, with a harmonic mean of 19.1."]}, "run_times": {"this_property": ["r²SCAN single point with band energies, 2 runs (8 atoms, 384 k-points): 13 s (bands at 65 k-points) and 15 s (bands at 164 k-points) on 4 vCPUs (AMD EPYC).", "r²SCAN single point with band energies (8 atoms, 384 k-points, bands at 320 k-points): 10 s on 16 vCPUs (AMD EPYC).", "BoltzTraP2, band interpolation and Boltzmann transport, 2 runs (8 atoms, 4 bands): 5 s (65 irreducible k-points) and 6 s (164 irreducible k-points) on 4 vCPUs (AMD EPYC).", "Together these used 5.3 vCPU-minutes."]}}